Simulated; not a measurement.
{"formula": "Nb3VO8", "space_group": "Cm", "property": "lattice thermal conductivity", "of": {"temperature_K": 300}, "method": {"name": "harmonic phonons by finite displacements in r²SCAN+U", "program": "Our DFT code for the forces and phonopy 4.13 for the interpolation, with our own scripts for the force constants and sums", "known_error": "In our tests of r²SCAN, 11 of 136 crystals with a measured structure had an imaginary mode, and in 7 crystals whose lowest mode was at 20i to 73i cm⁻¹, VASP's lay within 9 cm⁻¹ of it."}, "notes": ["Its magnetic state has less symmetry than its space group, as has any distortion that comes with it, which can split modes, and where it makes two kinds of one named point, the softer is listed.", "The electrons are smeared by 0.15 eV, which weakens any anomaly that comes from the Fermi surface.", "r²SCAN can invent an imaginary mode in a magnetic metal: in our test it gave a stable ferromagnet (hcp Co) a large one, in two programs.", "The k-points can move a metal's low modes far: in our tests a denser mesh raised one by half in one metal, and made a large imaginary one real in another.", "Wavevectors q are in the reciprocal axes of the conventional cell.", "The remaining notes are on the crystal's structure and ground state.", "r²SCAN+U can choose the wrong magnetic order, or give one to a crystal that really has none."], "caution": "Some of these results are doubtful; see the notes after them.", "structure": {"cell": {"a": 12.444, "b": 3.979, "c": 6.74, "beta": 106.75}, "sites": [["Nb", "2a", 0, 0, 0], ["Nb", "2a", 0.1028, 0, 0.5874], ["Nb", "2a", 0.791, 0, 0.5633], ["V", "2a", 0.6941, 0, 0.9842], ["O", "2a", 0.0404, 0, 0.2999], ["O", "2a", 0.1501, 0, 0.9208], ["O", "2a", 0.2735, 0, 0.607], ["O", "2a", 0.5262, 0, 0.9958], ["O", "2a", 0.6324, 0, 0.6347], ["O", "2a", 0.7554, 0, 0.2881], ["O", "2a", 0.8448, 0, 0.9182], ["O", "2a", 0.9555, 0, 0.6456]], "relaxed_in": "r²SCAN+U (U = 1 eV on V)", "starting_structure": "a calculated one from the Alexandria database"}, "values": {"conductivity_W_per_m_K": null}, "ground_state": {"method": "r²SCAN+U", "program": "our DFT code", "energy_above_hull_meV_per_atom": 54, "magnetic_order": "ferromagnetic"}, "notes_on_the_results": {"notes": ["No conductivity was calculated, since the Boltzmann equation needs every phonon to be real.", "The imaginary modes weren't calculated again with more k-points, although too few can make one where the bands are steep.", "There are imaginary modes at 6 of the 8 wavevectors that were calculated. The lowest calculated mode is 175i cm⁻¹ at the zone-boundary point q = (1, 0, 0). It has 79% of its kinetic energy on Nb and 21% on O, and moves the atoms mostly along a. O moves furthest. So the crystal, as calculated, would distort at 0 K, unless zero-point motion prevents it. Heat can make such a structure stable, which harmonic phonons can't show.", "The remaining notes are on the crystal's structure and ground state.", "The crystal comes out as a metal with its U, which suits insulators: a U favours moments, and an order of charges or orbitals that would open a gap can be missed."]}, "run_times": {"this_property": ["Our DFT code, r²SCAN+U single point, 325 runs (spin-polarised): from 1.9 min (24 atoms, 288 k-points) to 14 min (48 atoms, 144 k-points) on 16 vCPUs, summing to 29 h.", "phonopy, phonon spectrum and thermal properties from given force constants (12 atoms): 2 s on 4 vCPUs (AMD EPYC).", "phonopy, phonon density of states from given force constants (12 atoms): 1 s on 4 vCPUs (AMD EPYC).", "Together these used 468 vCPU-hours."]}}